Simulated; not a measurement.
{"formula": "Y2ScRh5Si2", "space_group": "P4/mbm", "property": "Bader charges", "method": {"name": "r²SCAN, with Bader's analysis of the density", "program": "our DFT code", "known_error": "In our tests on over 100 crystals, our DFT code's and VASP's mean charges of an element differed by 0.01 e in the median, and by about 0.3 e at most, in perchlorates, where our DFT code's match a calculation with all the electrons."}, "notes": ["Sites are numbered by element in the order of the structure's list, and are given only where an element's atoms differ by 0.05 e or more.", "A Bader charge is not an oxidation state: in a salt it's usually smaller, and in an alloy it also counts how the atoms share the space.", "Our own script averages the atoms' charges, and gives any maximum of the density on a bond between two like atoms of a non-metal or metalloid to those atoms.", "Electrons between the atoms, as in an electride, count as an atom's unless the density has a maximum there."], "values": {"mean_charges_e": {"Y": 1.74, "Sc": 1.6, "Rh": -1.25, "Si": 0.58}, "charges_of_unlike_sites_e": {"Rh1": -1.06, "Rh2": -1.29}, "mean_basin_volumes_Å3": {"Y": 14.0, "Sc": 10.9, "Rh": 21.3, "Si": 11.0}}, "structure": {"cell": {"a": 9.845, "c": 3.453}, "sites": [["Y", "4g", 0.1747, 0.6747, 0], ["Sc", "2a", 0, 0, 0], ["Rh", "2c", 0, 0.5, 0.5], ["Rh", "8j", 0.0695, 0.2181, 0.5], ["Si", "4g", 0.377, 0.877, 0]], "relaxed_in": "r²SCAN", "starting_structure": "a calculated one from the Alexandria database"}, "ground_state": {"method": "r²SCAN", "program": "our DFT code", "energy_above_hull_meV_per_atom": 35, "magnetic_order": "none"}, "run_times": {"this_property": ["Our DFT code, r²SCAN single point with Bader charges (20 atoms, 252 k-points): 21 s on 16 vCPUs (Intel Xeon)."]}}